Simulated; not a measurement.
{"formula": "CsNa2TiCl6", "space_group": "P1", "property": "relaxed structure and formation energy", "method": {"name": "r²SCAN+U+rVV10 (U = 1.4 eV on Ti)", "program": "dft", "known_error": "On oxides and halides with a U in our tests, it missed measured formation enthalpies by 0.03 eV per atom and volumes by 2% on average. Its competing phases and elements may have used any of our builds. Put on one zero, their energies agreed within 0.13 meV per atom in nine of ten, but about one magnetic run in fifty ended in another state."}, "notes": ["The hull is built from a list of measured and predicted phases of these elements, in the same method. Most of those were relaxed by a learned potential and then loosely by DFT, which in a few left the potential's cell as it was.", "The energies of the metals with a U, and of O₂, F₂ and Cl₂, each have a shift that is fitted to measured formation enthalpies.", "A label such as Na1 counts that element's sites, in the structure's order.", "The formation energy is relative to bcc Cs, bcc Na, Ti's fitted energy and Cl₂'s fitted energy.", "Our list of phases has no other structure of this formula, so none was compared.", "In our tests on five chlorides and bromides, the gap in r²SCAN with a U was up to 1.5 eV too narrow.", "r²SCAN+U+rVV10 can choose the wrong magnetic order, or give one to a crystal that really has none.", "A U can give moments to a compound with one d electron that really has none, as it does the metal SrVO₃, and VO₂, whose ions really pair."], "caution": "Some of these results are doubtful; see the notes after them.", "values": {"formation_energy_eV_per_atom": -2.035, "energy_above_hull_meV_per_atom": 73, "band_gap_eV": 1.76, "gap_is_direct": false, "least_direct_gap_eV": 1.77, "density_g_per_cm3": 2.72, "volume_Å3_per_atom": 26.86, "magnetic_order": "ferromagnetic", "kind_of_order_is_decided_in_this_method": false, "net_moment_μB_per_formula_unit": 1.0, "dimensions_of_bonding": 3, "is_polar": true, "nearest_neighbours_Å": {"Ti–Cl": 2.44, "Na–Cl": 2.71, "Cs–Cl": 3.27}, "neighbours": {"Cs": "12 Cl (3 at 3.27 to 3.28 and 9 at 3.75 to 4.34 Å) and 4 Na at 4.03 to 4.29 Å [3 more Cl at 5.18 to 5.24 Å]", "Na1 and Na2": "6 Cl at 2.71 to 2.89 Å", "Ti": "6 Cl at 2.44 to 2.50 Å [TiCl₆ octahedron, angles 82 to 103°]", "Cl1, Cl4 and Cl5": "1 Ti at 2.44 to 2.46 Å, 2 Na at 2.71 to 2.86 Å and 2 Cs (1 at 3.27 to 3.28 and 1 at 3.83 to 3.85 Å)", "Cl2 and Cl6": "1 Ti at 2.45 to 2.50 Å, 2 Na at 2.74 to 2.89 Å and 1 Cs at 3.75 to 3.80 Å", "Cl3": "1 Ti at 2.46 Å, 2 Na at 2.74 and 2.87 Å and 2 Cs at 3.85 and 4.24 Å"}, "shortest_distances_of_other_pairs_Å": {"Na–Ti": 3.62}, "lowest_mixture_of_other_formulas": [{"formula": "NaCl", "space_group": "Fm-3m", "share_of_atoms": 0.333, "formation_energy_eV_per_atom": -2.091, "structure_is_from": "the Materials Project"}, {"formula": "CsTi2Cl7", "space_group": "P2/c", "share_of_atoms": 0.333, "formation_energy_eV_per_atom": -2.041, "structure_is_from": "the Materials Project"}, {"formula": "Cs2NaTiCl6", "space_group": "Immm", "share_of_atoms": 0.333, "formation_energy_eV_per_atom": -2.191, "structure_is_from": "our own calculations"}], "energy_above_that_mixture_meV_per_atom": 73}, "structure": {"cell": {"a": 6.959, "b": 6.965, "c": 7.55, "alpha": 90.01, "beta": 117.63, "gamma": 119.76}, "sites": [["Cs", "1a", 0, 0, 0], ["Na", "1a", 0.5243, 0.265, 0.7808], ["Na", "1a", 0.5743, 0.7877, 0.3681], ["Ti", "1a", 0.8986, 0.4501, 0.3485], ["Cl", "1a", 0.0508, 0.4843, 0.1075], ["Cl", "1a", 0.0612, 0.2403, 0.563], ["Cl", "1a", 0.3176, 0.8304, 0.5584], ["Cl", "1a", 0.5418, 0.0569, 0.1092], ["Cl", "1a", 0.6238, 0.5676, 0.1078], ["Cl", "1a", 0.7393, 0.5091, 0.5659]], "relaxed_in": "r²SCAN+U+rVV10 (U = 1.4 eV on Ti)", "before_relaxation": {"source": "a calculated one from the Alexandria database", "space_group": "P1", "cell": {"a": 7.124, "b": 7.154, "c": 7.705, "alpha": 90.27, "beta": 117.16, "gamma": 119.78}, "sites": [["Cs", "1a", 0, 0, 0], ["Na", "1a", 0.533, 0.2692, 0.7959], ["Na", "1a", 0.583, 0.7944, 0.3731], ["Ti", "1a", 0.9174, 0.4607, 0.372], ["Cl", "1a", 0.063, 0.4777, 0.1363], ["Cl", "1a", 0.0733, 0.2553, 0.5816], ["Cl", "1a", 0.3297, 0.8301, 0.5764], ["Cl", "1a", 0.5542, 0.0798, 0.1373], ["Cl", "1a", 0.66, 0.5848, 0.1351], ["Cl", "1a", 0.7598, 0.5164, 0.582]]}}, "notes_on_the_results": {"notes": ["DFT reaches this structure both by itself and after a learned potential has taken the relaxation's first steps. No distortion of lower symmetry was looked for, except any that an order of spins or orbitals brings, so the crystal may be unstable against one.", "The lowest orders that were compared lie within 1 meV per magnetic atom of each other, so in this method the crystal would order only below about 10 K, if at all, unless other pairs of spins couple more strongly.", "Through its 6 Cl, Na1 shares a face with 1 Ti, and corners with 6 Na (Na–Cl–Na 118 to 165°) and 3 Ti. Through its 6 Cl, Na2 shares edges with 3 Ti, and corners with 6 Na (Na–Cl–Na 118 to 165°). Through its 6 Cl, Ti shares a face with 1 Na, edges with 3 Na, and corners with 3 Na. That count leaves out Cs.", "The magnetic order is undecided, since the lowest states are too close to rank with confidence.", "The gap depends on the order: in r²SCAN+U+rVV10 and on the same k-points, another state, with opposed spins and no net moment, has a gap that is 0.08 eV wider.", "Occupations of the d shells' natural orbitals, out of 1 for each spin, with U = 1.4 eV on Ti: Ti, majority 0.99, 0.26, 0.23, 0.10 × 2 and minority 0.22, 0.21, 0.09 × 2, 0.06.", "The electrons with a U may settle in several states, and this is the lowest that a search found in this cell.", "The band gap is indirect, from a point near k = (−0.49, 0.2, 0.62) to the zone-boundary point k = (0.5, 0, −0.5). At their nearest, the two edges' k-points lie 0.29 Å⁻¹ apart. Both edges of the gap belong to the majority spin. The least direct gap within one spin lies at the zone-boundary point k = (0.5, 0, −0.5). Here k is in the reciprocal axes of the conventional cell."]}, "run_times": {"relaxation_and_ground_state": ["The learned potential PET-MAD, first guess at the structure, which DFT may not use (10 atoms): 18 s on 4 vCPUs (AMD EPYC).", "r²SCAN+U+rVV10 single point, 12 runs (spin-polarised): from 6 s (20 atoms, 18 k-points, light settings) to 2.2 min (20 atoms, 72 k-points) on 16 vCPUs, summing to 4.5 min.", "r²SCAN+U+rVV10 single point, 11 runs (10 atoms, light settings): from 6 s (3×3×3 k-mesh) to 10 s (36 k-points, spin-polarised) on 4 vCPUs (AMD EPYC), summing to 98 s.", "r²SCAN+U+rVV10 search for the lowest filling of the orbitals, 3 runs (10 atoms, 12 k-points, spin-polarised, light settings): 14 to 89 s each on 4 vCPUs (AMD EPYC), summing to 3.0 min.", "r²SCAN+U+rVV10 relaxation, 4 runs (10 atoms, spin-polarised): from 18 s (144 k-points, 2 steps) to 36 s (168 k-points, 2 steps) on 16 vCPUs, summing to 1.8 min.", "r²SCAN+U+rVV10 single point with band energies, 2 runs (10 atoms, 144 k-points, spin-polarised): 27 s (bands at 115 k-points) and 27 s (bands at 23 k-points) on 16 vCPUs.", "Together these used 2.3 vCPU-hours."]}}